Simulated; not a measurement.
{"series": "Ions by the loss of OH from S(OH)X, in the gas", "what_changes": "the ligand X", "about": "These values are gathered from the members' own records, and the series may have further members that aren't given here. A pair of members is compared in the methods that have both. The methods disagree on it if two put it in opposite orders, each by more than any stated margin, and it's otherwise too close to tell if one is within that margin. Signs are counted likewise. A percentage is null where the mean size is within the margin. Agreement between methods doesn't show that they're right.", "quantities": [{"quantity": "the threshold at 0 K of dissociative attachment, with the electron on what is lost, in eV", "methods_and_checks": ["A threshold is the least energy that an electron has to bring for the parts at rest, with no barrier or resonance calculated, and a negative one means that the step gives out energy. Single points in PySCF, in a triple-zeta basis with diffuse functions (quadruple zeta for CCSD(T)), on ωB97X-D3(BJ) structures, with a shared spin–orbit shift and, unless the value is vertical, zero-point energy. A member may never have been made. Each ion has the lowest form that any start reached. Other isomers weren't searched for, and may lie lower. Thresholds of attachment aren't checked against measurements."], "members": [{"member": "e⁻ + S(OH)2 → S(OH) + OH⁻ (X = OH, hydroxo)", "ωB97M-V": 1.47, "PBE0-D3(BJ)": 1.49, "r²SCAN-D4": 1.42, "B2GP-PLYP-D3(BJ)": 1.3, "CCSD(T)": 1.34}, {"member": "e⁻ + S(OH)(OEt) → S(OEt) + OH⁻ (X = OEt, ethoxo)", "ωB97M-V": 1.44, "PBE0-D3(BJ)": 1.46, "r²SCAN-D4": 1.38, "B2GP-PLYP-D3(BJ)": 1.27, "CCSD(T)": 1.32}, {"member": "e⁻ + S(OH)(OiPr) → S(OiPr) + OH⁻ (X = OiPr, isopropoxo)", "ωB97M-V": 1.41, "PBE0-D3(BJ)": 1.43, "r²SCAN-D4": 1.36, "B2GP-PLYP-D3(BJ)": 1.24, "CCSD(T)": 1.3}, {"member": "e⁻ + S(OH)(OtBu) → S(OtBu) + OH⁻ (X = OtBu, tert-butoxo)", "ωB97M-V": 1.42, "PBE0-D3(BJ)": 1.43, "r²SCAN-D4": 1.36, "B2GP-PLYP-D3(BJ)": 1.25, "CCSD(T)": 1.3}], "agreement": {"margin": 0.05, "all methods": {"on_each_member's_sign": {"agree": 4, "disagree": 0}, "on_each_pair's_order": {"agree": 0, "disagree": 0, "too_close_to_tell": 6}}, "PBE0-D3(BJ) against ωB97M-V": {"on_each_member's_sign": {"agree": 4, "disagree": 0}, "on_each_pair's_order": {"agree": 1, "disagree": 0, "too_close_to_tell": 5}, "mean_difference": 0.0175, "mean_absolute_difference_as_percent_of_the_mean_size": 1.2, "mean_absolute_difference_in_changes_between_members_as_percent_of_their_mean_size": null}, "r²SCAN-D4 against ωB97M-V": {"on_each_member's_sign": {"agree": 4, "disagree": 0}, "on_each_pair's_order": {"agree": 1, "disagree": 0, "too_close_to_tell": 5}, "mean_difference": -0.055, "mean_absolute_difference_as_percent_of_the_mean_size": 3.8, "mean_absolute_difference_in_changes_between_members_as_percent_of_their_mean_size": null}, "B2GP-PLYP-D3(BJ) against ωB97M-V": {"on_each_member's_sign": {"agree": 4, "disagree": 0}, "on_each_pair's_order": {"agree": 1, "disagree": 0, "too_close_to_tell": 5}, "mean_difference": -0.17, "mean_absolute_difference_as_percent_of_the_mean_size": 11.8, "mean_absolute_difference_in_changes_between_members_as_percent_of_their_mean_size": null}, "CCSD(T) against ωB97M-V": {"on_each_member's_sign": {"agree": 4, "disagree": 0}, "on_each_pair's_order": {"agree": 0, "disagree": 0, "too_close_to_tell": 6}, "mean_difference": -0.12, "mean_absolute_difference_as_percent_of_the_mean_size": 8.4, "mean_absolute_difference_in_changes_between_members_as_percent_of_their_mean_size": null}}}, {"quantity": "the threshold at 0 K of dissociative ionisation, in eV", "methods_and_checks": ["A threshold is the least energy that an electron has to bring for the parts at rest, with no barrier or resonance calculated, and a negative one means that the step gives out energy. Single points in PySCF, in a triple-zeta basis with diffuse functions (quadruple zeta for CCSD(T)), on ωB97X-D3(BJ) structures, with a shared spin–orbit shift and, unless the value is vertical, zero-point energy. A member may never have been made. Each ion has the lowest form that any start reached. Other isomers weren't searched for, and may lie lower. The check that follows covers only the members that are marked as within it. On 16 measured thresholds of dissociative ionisation (of halomethanes, three hydrides and three carbonyls), ωB97M-V is off by a mean of 0.25 eV (2.1%), which passes the limit of 3% that was set beforehand, as do its trends."], "members": [{"member": "e⁻ + S(OH)2 → S(OH)⁺ + OH + 2 e⁻ (X = OH, hydroxo)", "ωB97M-V": 12.6, "PBE0-D3(BJ)": 12.44, "r²SCAN-D4": 12.35, "B2GP-PLYP-D3(BJ)": 12.39, "CCSD(T)": 12.56}, {"member": "e⁻ + S(OH)(OEt) → S(OEt)⁺ + OH + 2 e⁻ (X = OEt, ethoxo)", "ωB97M-V": 11.81, "PBE0-D3(BJ)": 11.64, "r²SCAN-D4": 11.5, "B2GP-PLYP-D3(BJ)": 11.58, "CCSD(T)": 11.8}, {"member": "e⁻ + S(OH)(OiPr) → S(OiPr)⁺ + OH + 2 e⁻ (X = OiPr, isopropoxo)", "ωB97M-V": 11.55, "PBE0-D3(BJ)": 11.38, "r²SCAN-D4": 11.22, "B2GP-PLYP-D3(BJ)": 11.31, "CCSD(T)": 11.56}, {"member": "e⁻ + S(OH)(OtBu) → S(OtBu)⁺ (as loosely held pieces) + OH + 2 e⁻ (X = OtBu, tert-butoxo)", "note": "S(OtBu)⁺ has 1 stretched or broken C–O bond (2.71 Å). Without the long bond, its pieces are SO (Hirshfeld charge +0.09) and C4H9 (Hirshfeld charge +0.91). So this value isn't comparable with an intact ion's.", "ωB97M-V": 10.98, "PBE0-D3(BJ)": 10.81, "r²SCAN-D4": 10.61, "B2GP-PLYP-D3(BJ)": 10.77, "CCSD(T)": 11.1}], "agreement": {"margin": 0.05, "all methods": {"on_each_member's_sign": {"agree": 4, "disagree": 0}, "on_each_pair's_order": {"agree": 6, "disagree": 0}}, "PBE0-D3(BJ) against ωB97M-V": {"on_each_member's_sign": {"agree": 4, "disagree": 0}, "on_each_pair's_order": {"agree": 6, "disagree": 0}, "mean_difference": -0.167, "mean_absolute_difference_as_percent_of_the_mean_size": 1.4, "mean_absolute_difference_in_changes_between_members_as_percent_of_their_mean_size": 0.6}, "r²SCAN-D4 against ωB97M-V": {"on_each_member's_sign": {"agree": 4, "disagree": 0}, "on_each_pair's_order": {"agree": 6, "disagree": 0}, "mean_difference": -0.315, "mean_absolute_difference_as_percent_of_the_mean_size": 2.7, "mean_absolute_difference_in_changes_between_members_as_percent_of_their_mean_size": 7.4}, "B2GP-PLYP-D3(BJ) against ωB97M-V": {"on_each_member's_sign": {"agree": 4, "disagree": 0}, "on_each_pair's_order": {"agree": 6, "disagree": 0}, "mean_difference": -0.223, "mean_absolute_difference_as_percent_of_the_mean_size": 1.9, "mean_absolute_difference_in_changes_between_members_as_percent_of_their_mean_size": 2.1}, "CCSD(T) against ωB97M-V": {"on_each_member's_sign": {"agree": 4, "disagree": 0}, "on_each_pair's_order": {"agree": 6, "disagree": 0}, "mean_difference": 0.02, "mean_absolute_difference_as_percent_of_the_mean_size": 0.4, "mean_absolute_difference_in_changes_between_members_as_percent_of_their_mean_size": 9.8}}}, {"quantity": "the threshold at 0 K of dissociative attachment, with the electron on what remains, in eV", "methods_and_checks": ["A threshold is the least energy that an electron has to bring for the parts at rest, with no barrier or resonance calculated, and a negative one means that the step gives out energy. Single points in PySCF, in a triple-zeta basis with diffuse functions (quadruple zeta for CCSD(T)), on ωB97X-D3(BJ) structures, with a shared spin–orbit shift and, unless the value is vertical, zero-point energy. A member may never have been made. Each ion has the lowest form that any start reached. Other isomers weren't searched for, and may lie lower. Thresholds of attachment aren't checked against measurements."], "members": [{"member": "e⁻ + S(OH)2 → S(OH)⁻ + OH (X = OH, hydroxo)", "ωB97M-V": 1.59, "PBE0-D3(BJ)": 1.6, "r²SCAN-D4": 1.56, "B2GP-PLYP-D3(BJ)": 1.52, "CCSD(T)": 1.52}, {"member": "e⁻ + S(OH)(OEt) → S(OEt)⁻ + OH (X = OEt, ethoxo)", "ωB97M-V": 1.48, "PBE0-D3(BJ)": 1.49, "r²SCAN-D4": 1.44, "B2GP-PLYP-D3(BJ)": 1.42, "CCSD(T)": 1.42}, {"member": "e⁻ + S(OH)(OiPr) → S(OiPr)⁻ + OH (X = OiPr, isopropoxo)", "ωB97M-V": 1.48, "PBE0-D3(BJ)": 1.48, "r²SCAN-D4": 1.45, "B2GP-PLYP-D3(BJ)": 1.41, "CCSD(T)": 1.41}, {"member": "e⁻ + S(OH)(OtBu) → S(OtBu)⁻ + OH (X = OtBu, tert-butoxo)", "ωB97M-V": 1.52, "PBE0-D3(BJ)": 1.52, "r²SCAN-D4": 1.49, "B2GP-PLYP-D3(BJ)": 1.46, "CCSD(T)": 1.44}], "agreement": {"margin": 0.05, "all methods": {"on_each_member's_sign": {"agree": 4, "disagree": 0}, "on_each_pair's_order": {"agree": 3, "disagree": 0, "too_close_to_tell": 3}}, "PBE0-D3(BJ) against ωB97M-V": {"on_each_member's_sign": {"agree": 4, "disagree": 0}, "on_each_pair's_order": {"agree": 3, "disagree": 0, "too_close_to_tell": 3}, "mean_difference": 0.005, "mean_absolute_difference_as_percent_of_the_mean_size": 0.3, "mean_absolute_difference_in_changes_between_members_as_percent_of_their_mean_size": 10.8}, "r²SCAN-D4 against ωB97M-V": {"on_each_member's_sign": {"agree": 4, "disagree": 0}, "on_each_pair's_order": {"agree": 3, "disagree": 0, "too_close_to_tell": 3}, "mean_difference": -0.0325, "mean_absolute_difference_as_percent_of_the_mean_size": 2.1, "mean_absolute_difference_in_changes_between_members_as_percent_of_their_mean_size": 8.1}, "B2GP-PLYP-D3(BJ) against ωB97M-V": {"on_each_member's_sign": {"agree": 4, "disagree": 0}, "on_each_pair's_order": {"agree": 3, "disagree": 0, "too_close_to_tell": 3}, "mean_difference": -0.065, "mean_absolute_difference_as_percent_of_the_mean_size": 4.3, "mean_absolute_difference_in_changes_between_members_as_percent_of_their_mean_size": 10.8}, "CCSD(T) against ωB97M-V": {"on_each_member's_sign": {"agree": 4, "disagree": 0}, "on_each_pair's_order": {"agree": 3, "disagree": 0, "too_close_to_tell": 3}, "mean_difference": -0.07, "mean_absolute_difference_as_percent_of_the_mean_size": 4.6, "mean_absolute_difference_in_changes_between_members_as_percent_of_their_mean_size": 16.2}}}]}